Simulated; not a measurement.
{"formula": "FeTaTe3", "space_group": "P2_1/m", "property": "infrared spectrum", "method": {"name": "PBEsol+U (U = 3.5 eV on Fe and 2.5 eV on Ta), from the harmonic vibrations at Γ and the Born charges", "program": "dft", "known_error": "In our tests of r²SCAN on 200 measured infrared and Raman lines of 41 crystals, half of the frequencies were within 1.6% and nine in ten within 7%, soft ones worst, but no intensity was compared with a measurement; none of those tests was on a magnet or was in PBEsol+U."}, "notes": ["By symmetry, the optical modes are 10Ag + 5Bg, seen in Raman spectra alone; and 4Au + 8Bu, seen in infrared spectra alone.", "Only a few kinds of bond are examined in naming a mode's motion, so it may also stretch others.", "The lines are at their harmonic, transverse frequencies. Stability away from Γ wasn't calculated. Intensities are areas, averaged over directions and for a mole of the formula as it's written. A relative one has the largest as 100, and is null where symmetry forbids the line. Brackets give the direction of the field that is absorbed. Only the main shares of the kinetic energy are given.", "The remaining notes are on the crystal's structure and ground state.", "r²SCAN's large moments can open a gap in a chalcogenide or pnictide of Fe, Co or Ni that is really a metal, as FeSe is, though a real gap may also be over twice as wide.", "r²SCAN+rVV10 can choose the wrong magnetic order, or give one to a crystal that really has none."], "caution": "Some of these results are doubtful; see the notes after them.", "structure": {"cell": {"a": 7.625, "b": 3.692, "c": 10.415, "beta": 114.09}, "sites": [["Fe", "2e", 0.0342, 0.25, 0.402], ["Ta", "2e", 0.9607, 0.25, 0.8008], ["Te", "2e", 0.2285, 0.25, 0.6783], ["Te", "2e", 0.3239, 0.25, 0.3387], ["Te", "2e", 0.7865, 0.25, 0.0005]], "relaxed_in": "r²SCAN+rVV10", "starting_structure": "a calculated one from the Materials Project"}, "values": {"infrared_active_lines": 12, "strongest_line_cm-1": null}, "ground_state": {"method": "r²SCAN+rVV10", "program": "dft", "energy_above_hull_meV_per_atom": 0, "magnetic_order": "antiferromagnetic"}, "notes_on_the_results": {"notes": ["In r²SCAN+rVV10 the gap is under 0.3 eV, so the crystal was relaxed again in PBEsol+U, with a U of 3.5 eV on Fe and 2.5 eV on Ta. These results are for that crystal, and the structure that is given is the one from which it began. The new cell is 0.3% smaller, and its gap on the k-mesh is 0.17 eV. In PBEsol+U the least direct gap is only 0.29 eV, under our limit of 0.3 eV, below which the response to a field may not be converged. So the spectrum's numbers are only as calculated, and none but the number of lines counts as a value.", "The Born charges, as means over directions and each element's atoms, are −0.13 for Fe, 1.37 for Ta and −0.41 for Te. A line's dipole needn't follow from the mean Born charges, since their principal values run from −1.08 to 0.72 for Fe, from 0.90 to 1.83 for Ta and from −1.93 to 0.33 for Te.", "Spin–orbit coupling closes the gap in r²SCAN+rVV10, so these values, which leave it out, may be far off."]}, "run_times": {"this_property": ["r²SCAN+U+rVV10 single point, 8 runs (10 atoms, spin-polarised): from 12 s (18 k-points, light settings) to 25 s (36 k-points) on 4 vCPUs (AMD EPYC), summing to 2.5 min.", "r²SCAN+U+rVV10 single point (10 atoms, 144 k-points, spin-polarised): 27 s on 16 vCPUs (AMD EPYC).", "r²SCAN+U+rVV10 search for the lowest filling of the orbitals, 2 runs (10 atoms, 12 k-points, spin-polarised, light settings): 22 to 48 s each on 4 vCPUs (AMD EPYC).", "r²SCAN+U+rVV10 relaxation, 2 runs (10 atoms, spin-polarised): 28 s (70 k-points, 8 steps) and 33 s (140 k-points, 3 steps) on 16 vCPUs (AMD EPYC).", "PBEsol+U single point, 9 runs (10 atoms, spin-polarised): from 8 s (18 k-points, light settings) to 62 s (144 k-points) on 4 vCPUs (AMD EPYC), summing to 3.1 min.", "PBEsol+U search for the lowest filling of the orbitals, 2 runs (10 atoms, 12 k-points, spin-polarised, light settings): 10 to 28 s each on 4 vCPUs (AMD EPYC).", "PBEsol+U relaxation, 2 runs (10 atoms, spin-polarised): 23 s (70 k-points, 7 steps) and 23 s (140 k-points, 2 steps) on 16 vCPUs (AMD EPYC).", "PBEsol+U single point with band energies, 3 runs (10 atoms, 140 k-points, spin-polarised): from 26 s (bands at 64 k-points) to 47 s (bands at 164 k-points) on 16 vCPUs (AMD EPYC), summing to 1.7 min.", "PBEsol+U single point with band energies (10 atoms, 140 k-points, bands at 15 k-points, spin-polarised): 49 s on 4 vCPUs (AMD EPYC).", "PBEsol+U DFPT Γ-point phonons, permittivity and Born charges with their ground state (10 atoms, 140 k-points, 2,016-point k-mesh for the field's response in a reduced basis, spin-polarised): 22 min on 32 vCPUs (Intel Xeon).", "PBEsol+U DFPT permittivity and Born charges with their ground state (10 atoms, 560 k-points, spin-polarised): 72 min on 32 vCPUs (Intel Xeon).", "Together these used 52 vCPU-hours."]}}